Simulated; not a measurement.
{"fragment": "B2", "formula": "B2", "face": "tetragonal WSi₂(112)", "about": "Part of a survey of atoms and small clusters of C, B, Si and P, some with N or O, which a precursor or co-reactant might leave in the thermal atomic layer deposition of WSi2 on itself. The slab was cut from the crystal at rev-vdW-DF2's lattice (a = 3.226, c = 7.858 Å), and is 8.4 Å thick, with its lowest 57% of atoms held and Si outermost. In rev-vdW-DF2 it had the lowest surface energy of 19 endings of 9 low-index faces that aren't polar, each in its smallest cell, at chemical potentials midway between those of the film's equilibria with its two neighbouring solids. In rev-vdW-DF2's tests of this slab with Cl, CO and an adatom, a finer k-mesh than the energies' moved an energy of adsorption by up to 0.005 eV (0.3%), a wider cell (where the site was the same) by 0.04 eV (2.4%), and more held layers by 0.09 eV (5.5%), where the percentages are of those energies' mean size. Its outer atoms shift off their symmetric places, in patterns that lie within 0.02 eV a cell of one another. The film is taken to be this form of the crystal, though it may grow in another, or be amorphous.", "method": "Plane-wave PAW DFT. rev-vdW-DF2 made the structures and vibrations, from starts that learned potentials proposed, and r²SCAN+rVV10, optB88-vdW and RPBE are single points on those structures. optB88-vdW is close kin to rev-vdW-DF2, so their agreement shows little, and RPBE has no dispersion, so it binds large fragments too weakly. A star marks what is adsorbed. Each fragment is alone in its cell on a clean face, where a film that grows is crowded and rough. Energies are electronic, with no zero-point energy unless they say so. The slab is W24Si60, with its lowest 48 atoms held, in a cell of 1.24 nm² by 22.5 Å, with a dipole correction. Its k-mesh is 2×2 shifted for structures and 3×3 for energies, which are extrapolated from a Gaussian smearing of 0.2 eV. Each energy had a search for lower electronic states. rev-vdW-DF2's also tested for a magnet, and the other methods have spin only where it found one. Free molecules and solids were relaxed in rev-vdW-DF2 too, in cells and meshes of their own, and each method has one cutoff for them and the slab. Atoms count as bonded within 1.22 times the sum of their covalent radii plus 0.1 Å, and hollows of different stacking aren't told apart. Wavenumbers are with the slab held still, so by the reduced mass the stretch of a bond to one of its atoms is too low, by up to about half where that atom is much the lighter.", "search": "The learned potential PET-MAD relaxed 40 starts, which were made by docking it at random sites. It then tried 16 changes to the lowest. Another learned potential relaxed 48 more starts. DFT relaxed 4 of the proposed structures.", "known_errors": ["Against 9 binding energies of H, O and small molecules on Ru, Rh and Ir, derived from measurements, the mean absolute error was 0.33 eV (29% of the mean size) in rev-vdW-DF2, 0.49 (43%) in r²SCAN+rVV10, 0.33 (29%) in optB88-vdW and 0.29 (25%) in RPBE. In rev-vdW-DF2, all of them were too strong. RPBE's error is mostly that of NH₃ and two alkanes, which it binds too weakly or not at all. In rev-vdW-DF2, 7 differences between them of over 0.2 eV (0.61 on average) were 25% off, and 100% had the right sign. So rev-vdW-DF2 missed our pass mark (0.2 eV and 25%, with differences under 50% off and 85% right in sign). Trends between faces are barely tested. No measured case had a halogen, a precursor or a large ligand, or was on Mo or a compound.", "No measured case had B, Si, P, a bare cluster or a C–C scission, and the error in an energy of formation grows with each atom.", "A random 75 early fragments were searched again, about three times as hard and from another seed. In rev-vdW-DF2 that found a state over 0.1 eV lower (3% of a mean formation energy) in 6 of them, by at most 0.8 eV. The larger ones among them had had about 50 to 65 starts on PET-MAD, where later ones have 112."], "formation_energy_eV": {"reaction": "2 BH3(g) → B2* + 3 H2(g)", "rev-vdW-DF2": -1.21, "r²SCAN+rVV10": -1.23, "optB88-vdW": -1.02, "RPBE": -0.81, "range": "0.42 eV, 39% of their mean size (0.21 eV without RPBE)", "signs": "agree"}, "formation_energy_per_atom_eV": {"rev-vdW-DF2": -0.6, "r²SCAN+rVV10": -0.61, "optB88-vdW": -0.51, "RPBE": -0.4}, "in_rev-vdW-DF2": {"bonded": "B to 1 Si and 1 W; B to 2 Si and 1 W", "bonds_to_the_slab_Å": {"B1–Si(s)": [1.91], "B1–W(s)": [2.33], "B2–Si(s)": [1.96, 1.99], "B2–W(s)": [2.41]}, "own_bonds_Å": {"B1–B2": 1.58}, "bader_charge_e": -1.76, "bader_charges_e": {"B1": -1.01, "B2": -0.75}, "work_function_eV": {"clean": 4.63, "with_it": 4.83}, "d_band_centre_of_the_bonded_atoms_when_clean_eV": -0.31, "largest_move_of_a_slab_atom_Å": 0.5, "wavenumbers_cm-1": "238 362 444 535 599 1134", "poses_and_their_eV_above_it_on_the_structures_mesh": [["B to 1 Si and 1 W; B to 2 Si and 1 W", 0.0], ["B to 3 Si and 1 W (×2)", 0.37]], "structure_Å": "B1 0.00 0.00 0.94; B2 0.89 1.30 0.81; W(s) 0.85 0.02 -1.23; Si(s) -0.96 -1.43 0.11; Si(s) -0.11 2.53 -0.40; Si(s) 2.74 1.52 0.18"}, "run_times": ["a search for a fragment's poses with the learned potential PET-MAD (86 atoms): 178 s on 16 vCPUs (Intel Xeon).", "relaxations with a learned potential, and not DFT (86 atoms): 7 s on one shared H100.", "rev-vdW-DF2 relaxation of a slab, 5 runs (84 to 86 atoms): 26 to 179 s each on 16 vCPUs (AMD EPYC, Intel Xeon).", "rev-vdW-DF2 single point on a slab, with a search for lower electronic states, 3 runs (84 to 86 atoms): 18 to 300 s each on 16 vCPUs (AMD EPYC).", "r²SCAN+rVV10 single point on a slab, with a search for lower electronic states, 2 runs (84 to 86 atoms): 68 to 126 s each on 16 vCPUs (AMD EPYC, Intel Xeon).", "optB88-vdW single point on a slab, with a search for lower electronic states, 2 runs (84 to 86 atoms): 23 to 140 s each on 16 vCPUs (AMD EPYC, Intel Xeon).", "RPBE single point on a slab, with a search for lower electronic states, 2 runs (84 to 86 atoms): 18 to 44 s each on 16 vCPUs (AMD EPYC, Intel Xeon).", "rev-vdW-DF2 force constants of an adsorbate by finite differences in the DFT code (86 atoms): 124 s on 16 vCPUs (AMD EPYC)."]}